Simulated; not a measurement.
{"material": "amorphous Tm₀.₉Ga₀.₁O₁.₅ on GaN", "family": "amorphous insulators on GaN and silicon carbide", "design": {"channel": "GaN", "host": "Tm", "guest": "Ga", "share": 0.1, "nitrogen": 0}, "what": "one periodic stack of amorphous Tm₀.₉Ga₀.₁O₁.₅ and GaN(0001), with two interfaces", "formula": "Ga124Tm38H18N120O72", "method": "Quenched from the melt with the learned potential PET-MAD, and partly relaxed in r²SCAN (our DFT code) with the channel's inner planes held. The barriers use this stack's line-up, HSE06 edges for the channel, and dielectric-dependent PBE0 edges for the vibrating glass. The channel is two mirrored halves, whose backs are capped with hydrogen and face each other across a gap.", "check_against_measurements": {"summary": "Barriers for holes were compared with 18 photoemission values from three groups, mostly of simple oxides on GaN. A change of insulator within one group's values was 0.63 eV off, against 1.03 eV for predicting no change, but among the metal oxides alone it was hardly better than predicting no change. Barriers for electrons failed the same check (1.6 eV off, no better than no change), and oxynitrides, the interface's own dipole and the other properties are unchecked.", "properties": {"barrier for holes": {"bar": "missed, with an error in a change of 0.63 eV, where 0.5 was allowed and predicting no change gives 1.03", "least_change_taken_as_resolved": "0.65 eV"}}, "failed": {"barrier for electrons": "an error in a change of 1.63 eV, against a bar of 0.50 and 1.60 for predicting no change"}}, "known_limit": "Against 12 measured cases on GaN and SiC, ten of this method's conduction edges were within about 0.8 eV, as often high as low. MgO's was about 3 eV too low, and that of an oxide of Al and Ti 1.5 eV too high. So a change in the barrier for electrons between insulators was no better than predicting none. Where our DFT code holds a lanthanide's 4f shell in the core, it uses pslibrary's PAW files with an added f projector. That projector was set by agreement with VASP, so a repeat in VASP isn't wholly independent.", "caveats": ["The learned potential treated Tm as Lu. DFT has Tm with its 4f shell in the core, so the edges leave out any 4f levels.", "By our own rule, a cell is partly crystallised if its cations' strongest Bragg peak is over half a perfect crystal's. Glassy ones have 0.15 to 0.4 of it, and some lie between.", "The hybrid's gaps of these glasses can miss those of real films by about 2 eV either way. Silica's is 9.9 eV against a measured 8.9 (Afanas'ev and Stesmans, 2000), and MgO's barriers on GaN are 2.3 eV for holes and 0.1 for electrons, against a measured 1.2 and 2.8 (Supardan and colleagues, 2019)."], "quench_ps": 13.8, "partly_crystallised": false, "strongest_bragg_peak_of_the_cations": 0.27, "barriers_ev": {"electrons": 1.253, "holes": 1.254}, "r2scan_gap_at_one_k_point_ev": 2.331, "largest_force_left_ev_angstrom": 0.097, "structure_from_learned_potential": {"lattice_angstrom": [[9.567, 5.524, 0.0], [-9.567, 5.524, 0.0], [0.0, 0.0, 44.949]], "sites_fractional": [["Ga", 0.9981, 0.4997, 0.6229], ["Ga", 0.165, 0.8335, 0.6257], ["Ga", 0.0031, 0.9999, 0.6232], ["Ga", 0.1665, 0.333, 0.6225], ["Ga", 0.3307, 0.664, 0.6153], ["Ga", 0.3366, 0.1711, 0.6254], ["Ga", 0.5026, 0.504, 0.6229], ["Ga", 0.6646, 0.8326, 0.625], ["Ga", 0.4972, 0.9985, 0.6235], ["Ga", 0.6694, 0.3378, 0.6256], ["Ga", 0.8362, 0.6688, 0.6246], ["Ga", 0.8328, 0.1676, 0.625], ["N", 0.1664, 0.6689, 0.6093], ["N", 0.3316, 0.0012, 0.6107], ["N", 0.1696, 0.1677, 0.6096], ["N", 0.3336, 0.4996, 0.608], ["N", 0.4996, 0.8322, 0.6097], ["N", 0.501, 0.3357, 0.6101], ["N", 0.6696, 0.6712, 0.61], ["N", 0.8317, 0.9987, 0.611], ["N", 0.6657, 0.1658, 0.6106], ["N", 0.8334, 0.5018, 0.6094], ["N", 0.0013, 0.8332, 0.6093], ["N", 0.9987, 0.3324, 0.6094], ["Ga", 0.1645, 0.6673, 0.5653], ["Ga", 0.3325, 0.0003, 0.5669], ["Ga", 0.1675, 0.1663, 0.5663], ["Ga", 0.3335, 0.4981, 0.5647], ["Ga", 0.5023, 0.8352, 0.5654], ["Ga", 0.5002, 0.3329, 0.5667], ["Ga", 0.6678, 0.6677, 0.5665], ["Ga", 0.8335, 0.0002, 0.5669], ["Ga", 0.6673, 0.1675, 0.5669], ["Ga", 0.8325, 0.5001, 0.5664], ["Ga", 0.9999, 0.8329, 0.5664], ["Ga", 0.9994, 0.3328, 0.5662], ["N", 0.0, 0.5, 0.5522], ["N", 0.1667, 0.8333, 0.5522], ["N", 0.0, 0.0, 0.5522], ["N", 0.1667, 0.3333, 0.5522], ["N", 0.3333, 0.6667, 0.5522], ["N", 0.3333, 0.1667, 0.5522], ["N", 0.5, 0.5, 0.5522], ["N", 0.6667, 0.8333, 0.5522], ["N", 0.5, 0.0, 0.5522], ["N", 0.6667, 0.3333, 0.5522], ["N", 0.8333, 0.6667, 0.5522], ["N", 0.8333, 0.1667, 0.5522], ["Ga", 0.0, 0.5, 0.5087], ["Ga", 0.1667, 0.8333, 0.5087], ["Ga", 0.0, 0.0, 0.5087], ["Ga", 0.1667, 0.3333, 0.5087], ["Ga", 0.3333, 0.6667, 0.5087], ["Ga", 0.3333, 0.1667, 0.5087], ["Ga", 0.5, 0.5, 0.5087], ["Ga", 0.6667, 0.8333, 0.5087], ["Ga", 0.5, 0.0, 0.5087], ["Ga", 0.6667, 0.3333, 0.5087], ["Ga", 0.8333, 0.6667, 0.5087], ["Ga", 0.8333, 0.1667, 0.5087], ["N", 0.1667, 0.6667, 0.4944], ["N", 0.3333, 1.0, 0.4944], ["N", 0.1667, 0.1667, 0.4944], ["N", 0.3333, 0.5, 0.4944], ["N", 0.5, 0.8333, 0.4944], ["N", 0.5, 0.3333, 0.4944], ["N", 0.6667, 0.6667, 0.4944], ["N", 0.8333, 1.0, 0.4944], ["N", 0.6667, 0.1667, 0.4944], ["N", 0.8333, 0.5, 0.4944], ["N", 0.0, 0.8333, 0.4944], ["N", 1.0, 0.3333, 0.4944], ["Ga", 0.1667, 0.6667, 0.4509], ["Ga", 0.3333, 1.0, 0.4509], ["Ga", 0.1667, 0.1667, 0.4509], ["Ga", 0.3333, 0.5, 0.4509], ["Ga", 0.5, 0.8333, 0.4509], ["Ga", 0.5, 0.3333, 0.4509], ["Ga", 0.6667, 0.6667, 0.4509], ["Ga", 0.8333, 1.0, 0.4509], ["Ga", 0.6667, 0.1667, 0.4509], ["Ga", 0.8333, 0.5, 0.4509], ["Ga", 0.0, 0.8333, 0.4509], ["Ga", 1.0, 0.3333, 0.4509], ["N", 0.0, 0.5, 0.4366], ["N", 0.1667, 0.8333, 0.4366], ["N", 0.0, 0.0, 0.4366], ["N", 0.1667, 0.3333, 0.4366], ["N", 0.3333, 0.6667, 0.4366], ["N", 0.3333, 0.1667, 0.4366], ["N", 0.5, 0.5, 0.4366], ["N", 0.6667, 0.8333, 0.4366], ["N", 0.5, 0.0, 0.4366], ["N", 0.6667, 0.3333, 0.4366], ["N", 0.8333, 0.6667, 0.4366], ["N", 0.8333, 0.1667, 0.4366], ["Ga", 0.0, 0.5, 0.3931], ["Ga", 0.1667, 0.8333, 0.3931], ["Ga", 0.0, 0.0, 0.3931], ["Ga", 0.1667, 0.3333, 0.3931], ["Ga", 0.3333, 0.6667, 0.3931], ["Ga", 0.3333, 0.1667, 0.3931], ["Ga", 0.5, 0.5, 0.3931], ["Ga", 0.6667, 0.8333, 0.3931], ["Ga", 0.5, 0.0, 0.3931], ["Ga", 0.6667, 0.3333, 0.3931], ["Ga", 0.8333, 0.6667, 0.3931], ["Ga", 0.8333, 0.1667, 0.3931], ["N", 0.1667, 0.6667, 0.3789], ["N", 0.3333, 1.0, 0.3789], ["N", 0.1667, 0.1667, 0.3789], ["N", 0.3333, 0.5, 0.3789], ["N", 0.5, 0.8333, 0.3789], ["N", 0.5, 0.3333, 0.3789], ["N", 0.6667, 0.6667, 0.3789], ["N", 0.8333, 1.0, 0.3789], ["N", 0.6667, 0.1667, 0.3789], ["N", 0.8333, 0.5, 0.3789], ["N", 0.0, 0.8333, 0.3789], ["N", 1.0, 0.3333, 0.3789], ["H", 0.3333, 1.0, 0.3562], ["H", 0.1667, 0.1667, 0.3562], ["H", 0.3333, 0.5, 0.3562], ["H", 0.5, 0.8333, 0.3562], ["H", 0.6667, 0.6667, 0.3562], ["H", 0.6667, 0.1667, 0.3562], ["H", 0.8333, 0.5, 0.3562], ["H", 0.0, 0.8333, 0.3562], ["H", 1.0, 0.3333, 0.3562], ["Ga", 0.0013, 0.499, 0.9998], ["Ga", 0.1731, 0.8338, 0.0044], ["Ga", 0.0007, 0.0022, 0.0022], ["Ga", 0.1693, 0.3348, 0.9998], ["Ga", 0.3348, 0.6663, 0.0009], ["Ga", 0.3305, 0.1647, 0.9984], ["Ga", 0.5018, 0.4981, 0.9996], ["Ga", 0.6672, 0.8309, 0.0003], ["Ga", 0.5014, 0.0017, 0.0], ["Ga", 0.6673, 0.332, 1.0], ["Ga", 0.832, 0.6636, 0.0017], ["Ga", 0.8383, 0.1677, 0.0005], ["N", 0.1673, 0.6628, 0.0152], ["N", 0.3381, 0.0037, 0.0153], ["N", 0.168, 0.1683, 0.0146], ["N", 0.3364, 0.5003, 0.0141], ["N", 0.5004, 0.8344, 0.0142], ["N", 0.5002, 0.331, 0.0137], ["N", 0.6672, 0.6656, 0.0149], ["N", 0.8323, 0.999, 0.0147], ["N", 0.6698, 0.1669, 0.0137], ["N", 0.8338, 0.4975, 0.0143], ["N", 0.001, 0.8327, 0.0145], ["N", 0.0021, 0.3334, 0.0147], ["Ga", 0.1666, 0.6651, 0.0584], ["Ga", 0.3351, 0.0019, 0.0583], ["Ga", 0.1677, 0.1675, 0.0578], ["Ga", 0.3338, 0.4998, 0.0576], ["Ga", 0.5, 0.8337, 0.0577], ["Ga", 0.4999, 0.3329, 0.0573], ["Ga", 0.6663, 0.6664, 0.058], ["Ga", 0.8328, 0.9999, 0.0581], ["Ga", 0.6672, 0.1668, 0.0575], ["Ga", 0.8335, 0.4992, 0.0578], ["Ga", 0.9996, 0.8332, 0.0583], ["Ga", 0.0005, 0.3333, 0.0578], ["N", 0.0, 0.5, 0.072], ["N", 0.1667, 0.8333, 0.072], ["N", 0.0, 0.0, 0.072], ["N", 0.1667, 0.3333, 0.072], ["N", 0.3333, 0.6667, 0.072], ["N", 0.3333, 0.1667, 0.072], ["N", 0.5, 0.5, 0.072], ["N", 0.6667, 0.8333, 0.072], ["N", 0.5, 0.0, 0.072], ["N", 0.6667, 0.3333, 0.072], ["N", 0.8333, 0.6667, 0.072], ["N", 0.8333, 0.1667, 0.072], ["Ga", 0.0, 0.5, 0.1156], ["Ga", 0.1667, 0.8333, 0.1156], ["Ga", 0.0, 0.0, 0.1156], ["Ga", 0.1667, 0.3333, 0.1156], ["Ga", 0.3333, 0.6667, 0.1156], ["Ga", 0.3333, 0.1667, 0.1156], ["Ga", 0.5, 0.5, 0.1156], ["Ga", 0.6667, 0.8333, 0.1156], ["Ga", 0.5, 0.0, 0.1156], ["Ga", 0.6667, 0.3333, 0.1156], ["Ga", 0.8333, 0.6667, 0.1156], ["Ga", 0.8333, 0.1667, 0.1156], ["N", 0.1667, 0.6667, 0.1298], ["N", 0.3333, 1.0, 0.1298], ["N", 0.1667, 0.1667, 0.1298], ["N", 0.3333, 0.5, 0.1298], ["N", 0.5, 0.8333, 0.1298], ["N", 0.5, 0.3333, 0.1298], ["N", 0.6667, 0.6667, 0.1298], ["N", 0.8333, 1.0, 0.1298], ["N", 0.6667, 0.1667, 0.1298], ["N", 0.8333, 0.5, 0.1298], ["N", 0.0, 0.8333, 0.1298], ["N", 1.0, 0.3333, 0.1298], ["Ga", 0.1667, 0.6667, 0.1733], ["Ga", 0.3333, 1.0, 0.1733], ["Ga", 0.1667, 0.1667, 0.1733], ["Ga", 0.3333, 0.5, 0.1733], ["Ga", 0.5, 0.8333, 0.1733], ["Ga", 0.5, 0.3333, 0.1733], ["Ga", 0.6667, 0.6667, 0.1733], ["Ga", 0.8333, 1.0, 0.1733], ["Ga", 0.6667, 0.1667, 0.1733], ["Ga", 0.8333, 0.5, 0.1733], ["Ga", 0.0, 0.8333, 0.1733], ["Ga", 1.0, 0.3333, 0.1733], ["N", 0.0, 0.5, 0.1876], ["N", 0.1667, 0.8333, 0.1876], ["N", 0.0, 0.0, 0.1876], ["N", 0.1667, 0.3333, 0.1876], ["N", 0.3333, 0.6667, 0.1876], ["N", 0.3333, 0.1667, 0.1876], ["N", 0.5, 0.5, 0.1876], ["N", 0.6667, 0.8333, 0.1876], ["N", 0.5, 0.0, 0.1876], ["N", 0.6667, 0.3333, 0.1876], ["N", 0.8333, 0.6667, 0.1876], ["N", 0.8333, 0.1667, 0.1876], ["Ga", 0.0, 0.5, 0.2311], ["Ga", 0.1667, 0.8333, 0.2311], ["Ga", 0.0, 0.0, 0.2311], ["Ga", 0.1667, 0.3333, 0.2311], ["Ga", 0.3333, 0.6667, 0.2311], ["Ga", 0.3333, 0.1667, 0.2311], ["Ga", 0.5, 0.5, 0.2311], ["Ga", 0.6667, 0.8333, 0.2311], ["Ga", 0.5, 0.0, 0.2311], ["Ga", 0.6667, 0.3333, 0.2311], ["Ga", 0.8333, 0.6667, 0.2311], ["Ga", 0.8333, 0.1667, 0.2311], ["N", 0.1667, 0.6667, 0.2454], ["N", 0.3333, 1.0, 0.2454], ["N", 0.1667, 0.1667, 0.2454], ["N", 0.3333, 0.5, 0.2454], ["N", 0.5, 0.8333, 0.2454], ["N", 0.5, 0.3333, 0.2454], ["N", 0.6667, 0.6667, 0.2454], ["N", 0.8333, 1.0, 0.2454], ["N", 0.6667, 0.1667, 0.2454], ["N", 0.8333, 0.5, 0.2454], ["N", 0.0, 0.8333, 0.2454], ["N", 1.0, 0.3333, 0.2454], ["H", 0.3333, 1.0, 0.2681], ["H", 0.1667, 0.1667, 0.2681], ["H", 0.3333, 0.5, 0.2681], ["H", 0.5, 0.8333, 0.2681], ["H", 0.6667, 0.6667, 0.2681], ["H", 0.6667, 0.1667, 0.2681], ["H", 0.8333, 0.5, 0.2681], ["H", 0.0, 0.8333, 0.2681], ["H", 1.0, 0.3333, 0.2681], ["Tm", 0.8286, 0.8317, 0.8841], ["O", 0.0156, 0.0024, 0.6639], ["O", 0.0285, 0.8519, 0.8974], ["O", 0.1484, 0.8219, 0.6662], ["O", 0.8213, 0.6671, 0.8588], ["Tm", 0.5551, 0.1649, 0.6913], ["Tm", 0.8539, 0.3355, 0.7523], ["O", 0.6546, 0.8262, 0.9597], ["O", 0.7264, 0.6728, 0.7836], ["O", 0.1518, 0.1746, 0.8933], ["O", 0.7241, 0.1514, 0.7778], ["O", 0.8561, 0.3204, 0.8491], ["Tm", 0.9974, 0.6468, 0.8795], ["O", 0.246, 0.7163, 0.7752], ["O", 0.7526, 0.8427, 0.7221], ["Tm", 0.1704, 0.5042, 0.9315], ["Tm", 0.6464, 0.4884, 0.7545], ["O", 0.1645, 0.6743, 0.9068], ["O", 0.5037, 0.8406, 0.9086], ["O", 0.4969, 0.5282, 0.6628], ["O", 0.0517, 0.2294, 0.8317], ["O", 0.0191, 0.4884, 0.7223], ["Tm", 0.9934, 0.4439, 0.8163], ["Tm", 0.3207, 0.8676, 0.7384], ["O", 0.4814, 0.3079, 0.777], ["Tm", 0.1739, 0.9949, 0.6921], ["O", 0.8718, 0.9709, 0.7791], ["Tm", 0.4273, 0.2464, 0.8207], ["O", 0.1837, 0.8349, 0.9637], ["O", 0.5669, 0.8552, 0.7866], ["O", 0.0129, 0.8314, 0.7936], ["Tm", 0.0175, 0.8344, 0.9452], ["Tm", 0.2096, 0.0372, 0.8789], ["Tm", 0.2245, 0.5404, 0.745], ["O", 0.0528, 0.3768, 0.7762], ["Tm", 0.6807, 0.3188, 0.8689], ["O", 0.669, 0.1568, 0.9024], ["Tm", 0.0439, 0.0399, 0.8104], ["O", 0.3736, 0.8493, 0.834], ["O", 0.3459, 0.1804, 0.6677], ["Ga", 0.073, 0.193, 0.7439], ["O", 0.4815, 0.9737, 0.6643], ["Ga", 0.194, 0.3618, 0.8008], ["O", 0.334, 0.6676, 0.9589], ["O", 0.6549, 0.6561, 0.9044], ["Ga", 0.4758, 0.1729, 0.7538], ["O", 0.0427, 0.0326, 0.7236], ["O", 0.1894, 0.3513, 0.721], ["Tm", 0.9191, 0.826, 0.7499], ["Ga", 0.5071, 0.853, 0.6893], ["Tm", 0.1968, 0.3676, 0.8697], ["O", 0.5192, 0.4856, 0.7204], ["Tm", 0.5673, 0.0352, 0.8078], ["O", 0.1123, 0.8208, 0.7256], ["Tm", 0.4828, 0.1767, 0.9325], ["O", 0.6689, 0.3359, 0.6655], ["O", 0.0156, 0.3271, 0.9035], ["O", 0.5069, 0.0112, 0.9581], ["O", 0.0107, 0.5062, 0.6631], ["O", 0.0009, 0.4869, 0.959], ["Tm", 0.7146, 0.832, 0.8131], ["O", 0.5205, 0.5083, 0.959], ["Tm", 0.5416, 0.5191, 0.8655], ["Tm", 0.6721, 0.6515, 0.6929], ["Tm", 0.8654, 0.0086, 0.6903], ["O", 0.5383, 0.3478, 0.8994], ["Tm", 0.4977, 0.6561, 0.9323], ["O", 0.8411, 0.6624, 0.9602], ["Tm", 0.9853, 0.6427, 0.6938], ["O", 0.0436, 0.6489, 0.8331], ["O", 0.8369, 0.6716, 0.6653], ["O", 0.8478, 0.1673, 0.9585], ["Tm", 0.3259, 0.8342, 0.9335], ["O", 0.5479, 0.6812, 0.8393], ["O", 0.1654, 0.3411, 0.959], ["O", 0.3393, 0.5109, 0.7803], ["O", 0.2008, 0.5004, 0.8318], ["O", 0.6464, 0.2882, 0.7336], ["O", 0.34, 0.5149, 0.9004], ["Tm", 0.3532, 0.3652, 0.6897], ["O", 0.8438, 0.0178, 0.9041], ["Tm", 0.2027, 0.8394, 0.808], ["O", 0.8494, 0.1695, 0.6662], ["Tm", 0.8707, 0.1386, 0.8626], ["O", 0.3571, 0.0021, 0.9013], ["Tm", 0.3844, 0.6752, 0.8117], ["O", 0.222, 0.0348, 0.8321], ["O", 0.9971, 0.9964, 0.9608], ["Tm", 0.6806, 0.5094, 0.9326], ["O", 0.8185, 0.6272, 0.7252], ["O", 0.6716, 0.3302, 0.9575], ["O", 0.674, 0.9963, 0.8436], ["O", 0.1844, 0.3517, 0.6627], ["O", 0.3938, 0.0137, 0.7788], ["Tm", 0.6796, 0.9959, 0.9345], ["Tm", 0.7148, 0.9836, 0.7517], ["O", 0.6494, 0.836, 0.6682], ["Tm", 0.846, 0.3325, 0.9318], ["O", 0.5207, 0.1419, 0.844], ["Tm", 0.8382, 0.6189, 0.8142], ["O", 0.3505, 0.3571, 0.8436], ["O", 0.6276, 0.4269, 0.8353], ["O", 0.1678, 0.2032, 0.7789], ["O", 0.8875, 0.9487, 0.8446], ["O", 0.8476, 0.4699, 0.7858], ["O", 0.8312, 0.4793, 0.9025], ["O", 0.5651, 0.9875, 0.7199], ["Tm", 0.0365, 0.1656, 0.9325], ["O", 0.3666, 0.0818, 0.721], ["Tm", 0.0216, 0.3508, 0.6876], ["Tm", 0.4987, 0.9612, 0.8721], ["O", 0.357, 0.7183, 0.712], ["O", 0.9009, 0.1725, 0.7272], ["O", 0.3232, 0.1551, 0.9582]]}, "structure_after_r2scan": {"lattice_angstrom": [[9.567, 5.524, 0.0], [-9.567, 5.524, 0.0], [0.0, 0.0, 44.949]], "sites_fractional": [["Ga", 0.9976, 0.5, 0.6228], ["Ga", 0.1641, 0.8331, 0.6258], ["Ga", 0.0025, 0.9998, 0.6229], ["Ga", 0.1663, 0.3333, 0.6222], ["Ga", 0.3301, 0.6638, 0.6161], ["Ga", 0.3362, 0.1711, 0.6255], ["Ga", 0.5019, 0.5038, 0.6227], ["Ga", 0.6635, 0.8327, 0.625], ["Ga", 0.4965, 0.9987, 0.6232], ["Ga", 0.6689, 0.3378, 0.6254], ["Ga", 0.8354, 0.6686, 0.6246], ["Ga", 0.8321, 0.1677, 0.6246], ["N", 0.1662, 0.669, 0.6093], ["N", 0.3307, 0.0011, 0.6106], ["N", 0.1694, 0.1678, 0.6095], ["N", 0.3333, 0.5, 0.608], ["N", 0.4988, 0.8322, 0.6096], ["N", 0.5004, 0.3356, 0.6099], ["N", 0.6689, 0.6714, 0.6099], ["N", 0.8311, 0.9986, 0.6108], ["N", 0.6649, 0.1658, 0.6103], ["N", 0.8329, 0.502, 0.6093], ["N", 0.0007, 0.833, 0.6092], ["N", 0.9985, 0.3328, 0.6092], ["Ga", 0.1646, 0.6674, 0.5656], ["Ga", 0.3323, 0.0004, 0.5671], ["Ga", 0.1676, 0.1664, 0.5665], ["Ga", 0.3335, 0.4983, 0.5649], ["Ga", 0.502, 0.835, 0.5656], ["Ga", 0.5001, 0.3329, 0.5668], ["Ga", 0.668, 0.6678, 0.5667], ["Ga", 0.8333, 0.0001, 0.567], ["Ga", 0.6672, 0.1675, 0.567], ["Ga", 0.8324, 0.5002, 0.5665], ["Ga", 0.9998, 0.8329, 0.5666], ["Ga", 0.9993, 0.3329, 0.5663], ["N", 0.0, 0.5, 0.5522], ["N", 0.1667, 0.8333, 0.5522], ["N", 0.0, 0.0, 0.5522], ["N", 0.1667, 0.3333, 0.5522], ["N", 0.3333, 0.6667, 0.5522], ["N", 0.3333, 0.1667, 0.5522], ["N", 0.5, 0.5, 0.5522], ["N", 0.6667, 0.8333, 0.5522], ["N", 0.5, 0.0, 0.5522], ["N", 0.6667, 0.3333, 0.5522], ["N", 0.8333, 0.6667, 0.5522], ["N", 0.8333, 0.1667, 0.5522], ["Ga", 0.0, 0.5, 0.5087], ["Ga", 0.1667, 0.8333, 0.5087], ["Ga", 0.0, 0.0, 0.5087], ["Ga", 0.1667, 0.3333, 0.5087], ["Ga", 0.3333, 0.6667, 0.5087], ["Ga", 0.3333, 0.1667, 0.5087], ["Ga", 0.5, 0.5, 0.5087], ["Ga", 0.6667, 0.8333, 0.5087], ["Ga", 0.5, 0.0, 0.5087], ["Ga", 0.6667, 0.3333, 0.5087], ["Ga", 0.8333, 0.6667, 0.5087], ["Ga", 0.8333, 0.1667, 0.5087], ["N", 0.1667, 0.6667, 0.4944], ["N", 0.3333, 1.0, 0.4944], ["N", 0.1667, 0.1667, 0.4944], ["N", 0.3333, 0.5, 0.4944], ["N", 0.5, 0.8333, 0.4944], ["N", 0.5, 0.3333, 0.4944], ["N", 0.6667, 0.6667, 0.4944], ["N", 0.8333, 1.0, 0.4944], ["N", 0.6667, 0.1667, 0.4944], ["N", 0.8333, 0.5, 0.4944], ["N", 0.0, 0.8333, 0.4944], ["N", 1.0, 0.3333, 0.4944], ["Ga", 0.1667, 0.6667, 0.4509], ["Ga", 0.3333, 1.0, 0.4509], ["Ga", 0.1667, 0.1667, 0.4509], ["Ga", 0.3333, 0.5, 0.4509], ["Ga", 0.5, 0.8333, 0.4509], ["Ga", 0.5, 0.3333, 0.4509], ["Ga", 0.6667, 0.6667, 0.4509], ["Ga", 0.8333, 1.0, 0.4509], ["Ga", 0.6667, 0.1667, 0.4509], ["Ga", 0.8333, 0.5, 0.4509], ["Ga", 0.0, 0.8333, 0.4509], ["Ga", 1.0, 0.3333, 0.4509], ["N", 0.0, 0.5, 0.4366], ["N", 0.1667, 0.8333, 0.4366], ["N", 0.0, 0.0, 0.4366], ["N", 0.1667, 0.3333, 0.4366], ["N", 0.3333, 0.6667, 0.4366], ["N", 0.3333, 0.1667, 0.4366], ["N", 0.5, 0.5, 0.4366], ["N", 0.6667, 0.8333, 0.4366], ["N", 0.5, 0.0, 0.4366], ["N", 0.6667, 0.3333, 0.4366], ["N", 0.8333, 0.6667, 0.4366], ["N", 0.8333, 0.1667, 0.4366], ["Ga", 0.0, 0.5, 0.3931], ["Ga", 0.1667, 0.8333, 0.3931], ["Ga", 0.0, 0.0, 0.3931], ["Ga", 0.1667, 0.3333, 0.3931], ["Ga", 0.3333, 0.6667, 0.3931], ["Ga", 0.3333, 0.1667, 0.3931], ["Ga", 0.5, 0.5, 0.3931], ["Ga", 0.6667, 0.8333, 0.3931], ["Ga", 0.5, 0.0, 0.3931], ["Ga", 0.6667, 0.3333, 0.3931], ["Ga", 0.8333, 0.6667, 0.3931], ["Ga", 0.8333, 0.1667, 0.3931], ["N", 0.1667, 0.6667, 0.3789], ["N", 0.3333, 1.0, 0.3789], ["N", 0.1667, 0.1667, 0.3789], ["N", 0.3333, 0.5, 0.3789], ["N", 0.5, 0.8333, 0.3789], ["N", 0.5, 0.3333, 0.3789], ["N", 0.6667, 0.6667, 0.3789], ["N", 0.8333, 1.0, 0.3789], ["N", 0.6667, 0.1667, 0.3789], ["N", 0.8333, 0.5, 0.3789], ["N", 0.0, 0.8333, 0.3789], ["N", 1.0, 0.3333, 0.3789], ["H", 0.3333, 1.0, 0.3562], ["H", 0.1667, 0.1667, 0.3562], ["H", 0.3333, 0.5, 0.3562], ["H", 0.5, 0.8333, 0.3562], ["H", 0.6667, 0.6667, 0.3562], ["H", 0.6667, 0.1667, 0.3562], ["H", 0.8333, 0.5, 0.3562], ["H", 0.0, 0.8333, 0.3562], ["H", 1.0, 0.3333, 0.3562], ["Ga", 0.0003, 0.4984, 0.0], ["Ga", 0.1727, 0.8338, 0.0048], ["Ga", 0.9997, 0.0015, 0.0021], ["Ga", 0.1685, 0.3347, 0.9999], ["Ga", 0.3341, 0.6661, 0.001], ["Ga", 0.3289, 0.1642, 0.9984], ["Ga", 0.5011, 0.498, 0.9998], ["Ga", 0.6661, 0.8306, 0.0006], ["Ga", 0.5008, 0.0019, 0.0001], ["Ga", 0.6665, 0.3317, 1.0], ["Ga", 0.8314, 0.6635, 0.0019], ["Ga", 0.838, 0.1678, 0.0005], ["N", 0.1667, 0.6624, 0.0154], ["N", 0.3378, 0.0041, 0.0155], ["N", 0.1668, 0.1678, 0.0147], ["N", 0.3359, 0.5004, 0.0142], ["N", 0.4995, 0.8344, 0.0144], ["N", 0.4993, 0.3304, 0.0137], ["N", 0.6666, 0.6654, 0.0151], ["N", 0.8317, 0.9988, 0.0148], ["N", 0.6696, 0.167, 0.0138], ["N", 0.8329, 0.4971, 0.0145], ["N", 0.0007, 0.8326, 0.0148], ["N", 0.0016, 0.3332, 0.0149], ["Ga", 0.1665, 0.665, 0.0583], ["Ga", 0.3352, 0.0021, 0.0582], ["Ga", 0.1676, 0.1676, 0.0577], ["Ga", 0.3337, 0.4998, 0.0575], ["Ga", 0.4998, 0.8338, 0.0576], ["Ga", 0.4997, 0.3328, 0.0571], ["Ga", 0.6662, 0.6664, 0.058], ["Ga", 0.8328, 1.0, 0.058], ["Ga", 0.6671, 0.1668, 0.0574], ["Ga", 0.8333, 0.4991, 0.0578], ["Ga", 0.9995, 0.8333, 0.0582], ["Ga", 0.0004, 0.3332, 0.0577], ["N", 0.0, 0.5, 0.072], ["N", 0.1667, 0.8333, 0.072], ["N", 0.0, 0.0, 0.072], ["N", 0.1667, 0.3333, 0.072], ["N", 0.3333, 0.6667, 0.072], ["N", 0.3333, 0.1667, 0.072], ["N", 0.5, 0.5, 0.072], ["N", 0.6667, 0.8333, 0.072], ["N", 0.5, 0.0, 0.072], ["N", 0.6667, 0.3333, 0.072], ["N", 0.8333, 0.6667, 0.072], ["N", 0.8333, 0.1667, 0.072], ["Ga", 0.0, 0.5, 0.1156], ["Ga", 0.1667, 0.8333, 0.1156], ["Ga", 0.0, 0.0, 0.1156], ["Ga", 0.1667, 0.3333, 0.1156], ["Ga", 0.3333, 0.6667, 0.1156], ["Ga", 0.3333, 0.1667, 0.1156], ["Ga", 0.5, 0.5, 0.1156], ["Ga", 0.6667, 0.8333, 0.1156], ["Ga", 0.5, 0.0, 0.1156], ["Ga", 0.6667, 0.3333, 0.1156], ["Ga", 0.8333, 0.6667, 0.1156], ["Ga", 0.8333, 0.1667, 0.1156], ["N", 0.1667, 0.6667, 0.1298], ["N", 0.3333, 1.0, 0.1298], ["N", 0.1667, 0.1667, 0.1298], ["N", 0.3333, 0.5, 0.1298], ["N", 0.5, 0.8333, 0.1298], ["N", 0.5, 0.3333, 0.1298], ["N", 0.6667, 0.6667, 0.1298], ["N", 0.8333, 1.0, 0.1298], ["N", 0.6667, 0.1667, 0.1298], ["N", 0.8333, 0.5, 0.1298], ["N", 0.0, 0.8333, 0.1298], ["N", 1.0, 0.3333, 0.1298], ["Ga", 0.1667, 0.6667, 0.1733], ["Ga", 0.3333, 1.0, 0.1733], ["Ga", 0.1667, 0.1667, 0.1733], ["Ga", 0.3333, 0.5, 0.1733], ["Ga", 0.5, 0.8333, 0.1733], ["Ga", 0.5, 0.3333, 0.1733], ["Ga", 0.6667, 0.6667, 0.1733], ["Ga", 0.8333, 1.0, 0.1733], ["Ga", 0.6667, 0.1667, 0.1733], ["Ga", 0.8333, 0.5, 0.1733], ["Ga", 0.0, 0.8333, 0.1733], ["Ga", 1.0, 0.3333, 0.1733], ["N", 0.0, 0.5, 0.1876], ["N", 0.1667, 0.8333, 0.1876], ["N", 0.0, 0.0, 0.1876], ["N", 0.1667, 0.3333, 0.1876], ["N", 0.3333, 0.6667, 0.1876], ["N", 0.3333, 0.1667, 0.1876], ["N", 0.5, 0.5, 0.1876], ["N", 0.6667, 0.8333, 0.1876], ["N", 0.5, 0.0, 0.1876], ["N", 0.6667, 0.3333, 0.1876], ["N", 0.8333, 0.6667, 0.1876], ["N", 0.8333, 0.1667, 0.1876], ["Ga", 0.0, 0.5, 0.2311], ["Ga", 0.1667, 0.8333, 0.2311], ["Ga", 0.0, 0.0, 0.2311], ["Ga", 0.1667, 0.3333, 0.2311], ["Ga", 0.3333, 0.6667, 0.2311], ["Ga", 0.3333, 0.1667, 0.2311], ["Ga", 0.5, 0.5, 0.2311], ["Ga", 0.6667, 0.8333, 0.2311], ["Ga", 0.5, 0.0, 0.2311], ["Ga", 0.6667, 0.3333, 0.2311], ["Ga", 0.8333, 0.6667, 0.2311], ["Ga", 0.8333, 0.1667, 0.2311], ["N", 0.1667, 0.6667, 0.2454], ["N", 0.3333, 1.0, 0.2454], ["N", 0.1667, 0.1667, 0.2454], ["N", 0.3333, 0.5, 0.2454], ["N", 0.5, 0.8333, 0.2454], ["N", 0.5, 0.3333, 0.2454], ["N", 0.6667, 0.6667, 0.2454], ["N", 0.8333, 1.0, 0.2454], ["N", 0.6667, 0.1667, 0.2454], ["N", 0.8333, 0.5, 0.2454], ["N", 0.0, 0.8333, 0.2454], ["N", 1.0, 0.3333, 0.2454], ["H", 0.3333, 1.0, 0.2681], ["H", 0.1667, 0.1667, 0.2681], ["H", 0.3333, 0.5, 0.2681], ["H", 0.5, 0.8333, 0.2681], ["H", 0.6667, 0.6667, 0.2681], ["H", 0.6667, 0.1667, 0.2681], ["H", 0.8333, 0.5, 0.2681], ["H", 0.0, 0.8333, 0.2681], ["H", 1.0, 0.3333, 0.2681], ["Tm", 0.8261, 0.8309, 0.8835], ["O", 0.014, 0.003, 0.6634], ["O", 0.0253, 0.8493, 0.8966], ["O", 0.1467, 0.8218, 0.6661], ["O", 0.8149, 0.6622, 0.8587], ["Tm", 0.5469, 0.165, 0.6909], ["Tm", 0.8484, 0.337, 0.7515], ["O", 0.6513, 0.8251, 0.9602], ["O", 0.7253, 0.6753, 0.7831], ["O", 0.1469, 0.1715, 0.8923], ["O", 0.7215, 0.1521, 0.7771], ["O", 0.8589, 0.3258, 0.8506], ["Tm", 0.9936, 0.6431, 0.8791], ["O", 0.2467, 0.7182, 0.7746], ["O", 0.75, 0.8436, 0.7217], ["Tm", 0.1674, 0.503, 0.9316], ["Tm", 0.637, 0.4906, 0.7543], ["O", 0.1582, 0.6739, 0.9078], ["O", 0.5016, 0.8394, 0.9089], ["O", 0.4946, 0.526, 0.6624], ["O", 0.0469, 0.2308, 0.8308], ["O", 0.0163, 0.4893, 0.7218], ["Tm", 0.9902, 0.4403, 0.8161], ["Tm", 0.3175, 0.8681, 0.738], ["O", 0.4745, 0.3075, 0.7764], ["Tm", 0.1693, 0.9939, 0.692], ["O", 0.8691, 0.9713, 0.7784], ["Tm", 0.423, 0.2434, 0.8202], ["O", 0.1831, 0.8345, 0.9643], ["O", 0.5652, 0.8568, 0.7866], ["O", 0.0089, 0.8316, 0.7935], ["Tm", 0.0172, 0.8319, 0.9449], ["Tm", 0.2066, 0.0345, 0.8782], ["Tm", 0.2205, 0.541, 0.7445], ["O", 0.0486, 0.3761, 0.7752], ["Tm", 0.678, 0.3179, 0.8688], ["O", 0.667, 0.1548, 0.9022], ["Tm", 0.0419, 0.0408, 0.8097], ["O", 0.371, 0.848, 0.8335], ["O", 0.3461, 0.1793, 0.6676], ["Ga", 0.0666, 0.1932, 0.7435], ["O", 0.4802, 0.9751, 0.6639], ["Ga", 0.1886, 0.3611, 0.7999], ["O", 0.3317, 0.6665, 0.9591], ["O", 0.6534, 0.6552, 0.9045], ["Ga", 0.4704, 0.1727, 0.7537], ["O", 0.0378, 0.0332, 0.723], ["O", 0.1834, 0.3507, 0.7203], ["Tm", 0.9157, 0.8252, 0.7496], ["Ga", 0.5028, 0.8528, 0.6889], ["Tm", 0.1958, 0.3676, 0.8693], ["O", 0.5119, 0.4932, 0.7204], ["Tm", 0.5655, 0.0364, 0.8077], ["O", 0.1079, 0.8214, 0.7255], ["Tm", 0.4794, 0.1769, 0.9323], ["O", 0.6666, 0.3346, 0.6651], ["O", 0.0144, 0.3247, 0.904], ["O", 0.5054, 0.0121, 0.9582], ["O", 0.0087, 0.5071, 0.6627], ["O", 0.9974, 0.4841, 0.9594], ["Tm", 0.7138, 0.834, 0.8128], ["O", 0.52, 0.5082, 0.9594], ["Tm", 0.5433, 0.5197, 0.865], ["Tm", 0.669, 0.6537, 0.6926], ["Tm", 0.8621, 0.0086, 0.6896], ["O", 0.5385, 0.3485, 0.8996], ["Tm", 0.4959, 0.655, 0.9322], ["O", 0.8403, 0.6621, 0.9607], ["Tm", 0.9824, 0.6425, 0.694], ["O", 0.0403, 0.6476, 0.8323], ["O", 0.8352, 0.6728, 0.6651], ["O", 0.8476, 0.1662, 0.9588], ["Tm", 0.3242, 0.8343, 0.9335], ["O", 0.5472, 0.6806, 0.8385], ["O", 0.1633, 0.3403, 0.9594], ["O", 0.335, 0.5097, 0.7796], ["O", 0.1997, 0.4998, 0.8312], ["O", 0.639, 0.289, 0.7332], ["O", 0.3355, 0.514, 0.9008], ["Tm", 0.3498, 0.3646, 0.6898], ["O", 0.8436, 0.0172, 0.9045], ["Tm", 0.1991, 0.838, 0.8076], ["O", 0.8474, 0.1696, 0.6654], ["Tm", 0.8698, 0.1398, 0.8632], ["O", 0.3544, 0.0009, 0.9014], ["Tm", 0.3829, 0.6746, 0.8111], ["O", 0.2189, 0.0328, 0.8313], ["O", 0.9953, 0.9935, 0.961], ["Tm", 0.6804, 0.5097, 0.9327], ["O", 0.8117, 0.6249, 0.7248], ["O", 0.6693, 0.329, 0.9577], ["O", 0.673, 0.9978, 0.8435], ["O", 0.1832, 0.3523, 0.6622], ["O", 0.3905, 0.0146, 0.7788], ["Tm", 0.6783, 0.9948, 0.9345], ["Tm", 0.7104, 0.9829, 0.7512], ["O", 0.6472, 0.837, 0.6678], ["Tm", 0.8437, 0.3304, 0.9316], ["O", 0.5164, 0.1399, 0.8443], ["Tm", 0.8348, 0.6175, 0.8136], ["O", 0.3497, 0.3542, 0.8442], ["O", 0.6241, 0.4233, 0.8346], ["O", 0.1641, 0.2035, 0.778], ["O", 0.887, 0.9511, 0.8443], ["O", 0.8436, 0.4672, 0.7858], ["O", 0.8283, 0.4792, 0.9029], ["O", 0.5577, 0.9856, 0.7196], ["Tm", 0.0374, 0.1637, 0.9325], ["O", 0.3603, 0.0825, 0.721], ["Tm", 0.0188, 0.3505, 0.6872], ["Tm", 0.4961, 0.9588, 0.8718], ["O", 0.3512, 0.7176, 0.7109], ["O", 0.8953, 0.1723, 0.7263], ["O", 0.3184, 0.1528, 0.9583]]}, "definitions": "The barrier for holes is the channel's valence edge less the insulator's, and that for electrons is the insulator's conduction edge less the channel's. By our own rule, the glass's valence edge passes over one filled level for every 20 anions, which in oxides usually puts it 0.2 to 0.7 eV under the highest, and with nitrogen can put it further. Its conduction edge passes over up to as many empty levels that are spread over fewer than ten atoms.", "run_times": ["r²SCAN and HSE06 on the channel's crystal in our DFT code (4 atoms): 11 s on 16 vCPUs (Intel Xeon).", "melt, quench and vibrations of the glass with PET-MAD, 6 runs (100 atoms): 1,895 to 3,968 s each on 4 vCPUs (AMD EPYC).", "r²SCAN relaxation of the glass in our DFT code, 6 runs (100 atoms): 242 to 997 s each on 16 vCPUs (AMD EPYC, Intel Xeon).", "levels of the glass in our DFT code, once with HSE06 and twice with dielectric-dependent PBE0, 6 runs (100 atoms): 244 to 625 s each on 16 vCPUs (AMD EPYC, Intel Xeon).", "melt and quench of the insulator on the channel with PET-MAD, 10 runs (282 atoms): 1,004 to 2,566 s each on 16 vCPUs (AMD EPYC, Intel Xeon).", "r²SCAN relaxation of the stack in our DFT code, 10 runs (372 atoms): 448 to 1,087 s each on 16 vCPUs (AMD EPYC, Intel Xeon)."]}